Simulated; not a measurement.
{"series": "Responses to fields and strains: Hf0.5Zr0.5O2 with 1 Ba on cation sites and 1 anion vacancy, in a cell of 32 formula units, as a (111) film", "what_changes": "the strain", "about": "These values are gathered from the members' own records, and the series may have further members that aren't given here. A pair of members is compared in the methods that have both. The methods disagree on it if two put it in opposite orders, each by more than any stated margin, and it's otherwise too close to tell if one is within that margin. Signs are counted likewise. A percentage is null where the mean size is within the margin. Agreement between methods doesn't show that they're right.", "quantities": [{"quantity": "the polar phase's static permittivity normal to the film", "methods_and_checks": ["DFT, for one domain at 0 K, from structures that the learned potential PET-MAD proposed. Each functional has its own relaxations. Against measurements, the static permittivity of stress-free cells in r²SCAN+rVV10 had errors of −31 to +145% (8 values) in HfO2 and its alloys and −11 to +27% (6 values) in ZrO2 and its alloys."]}, {"quantity": "the polar phase's e33, in C/m²", "methods_and_checks": ["DFT, for one domain at 0 K, from structures that the learned potential PET-MAD proposed. Each functional has its own relaxations. Signs are for an axis along the polarisation, as counted from the fluorite structure. This quantity wasn't checked against measurements in HfO2 or ZrO2."], "agreement": {"margin": 0.015, "all methods": {"on_each_pair's_order": {"agree": 15, "disagree": 6}}, "r²SCAN against r²SCAN+rVV10": {"on_each_pair's_order": {"agree": 18, "disagree": 3}, "mean_difference": 0.0229, "mean_absolute_difference_as_percent_of_the_mean_size": 16.7}, "PBEsol against r²SCAN+rVV10": {"on_each_pair's_order": {"agree": 21, "disagree": 0}, "mean_difference": 0.0843, "mean_absolute_difference_as_percent_of_the_mean_size": 4.6}, "LDA against r²SCAN+rVV10": {"on_each_pair's_order": {"agree": 18, "disagree": 3}, "mean_difference": -0.11, "mean_absolute_difference_as_percent_of_the_mean_size": 11.6}}}, {"quantity": "the polar phase's d33 with its plane clamped, in pm/V", "methods_and_checks": ["DFT, for one domain at 0 K, from structures that the learned potential PET-MAD proposed. Each functional has its own relaxations. Signs are for an axis along the polarisation, as counted from the fluorite structure. This quantity wasn't checked against measurements in HfO2 or ZrO2."], "agreement": {"margin": 0.05, "all methods": {"on_each_pair's_order": {"agree": 20, "disagree": 1}}, "r²SCAN against r²SCAN+rVV10": {"on_each_pair's_order": {"agree": 20, "disagree": 1}, "mean_difference": -0.589, "mean_absolute_difference_as_percent_of_the_mean_size": 21.4}, "PBEsol against r²SCAN+rVV10": {"on_each_pair's_order": {"agree": 21, "disagree": 0}, "mean_difference": 0.0557, "mean_absolute_difference_as_percent_of_the_mean_size": 6.7}, "LDA against r²SCAN+rVV10": {"on_each_pair's_order": {"agree": 21, "disagree": 0}, "mean_difference": 0.524, "mean_absolute_difference_as_percent_of_the_mean_size": 19.0}}}, {"quantity": "the tetragonal phase's static permittivity normal to the film, with its fourfold axis at about 55° to the film's normal", "methods_and_checks": ["DFT, for one domain at 0 K, from structures that the learned potential PET-MAD proposed. Each functional has its own relaxations. Against measurements, the static permittivity of stress-free cells in r²SCAN+rVV10 had errors of −31 to +145% (8 values) in HfO2 and its alloys and −11 to +27% (6 values) in ZrO2 and its alloys."], "agreement": {"margin": 0.3, "all methods": {"on_each_pair's_order": {"agree": 13, "disagree": 4, "too_close_to_tell": 4}}, "r²SCAN against r²SCAN+rVV10": {"on_each_pair's_order": {"agree": 20, "disagree": 0, "too_close_to_tell": 1}, "mean_difference": 0.971, "mean_absolute_difference_as_percent_of_the_mean_size": 5.1}, "PBEsol against r²SCAN+rVV10": {"on_each_pair's_order": {"agree": 20, "disagree": 1}, "mean_difference": 1.36, "mean_absolute_difference_as_percent_of_the_mean_size": 5.9}, "LDA against r²SCAN+rVV10": {"on_each_pair's_order": {"agree": 13, "disagree": 4, "too_close_to_tell": 4}, "mean_difference": -0.371, "mean_absolute_difference_as_percent_of_the_mean_size": 4.2}}}, {"quantity": "the monoclinic phase's static permittivity normal to the film, with its long axis (when stress-free) at about 55° to the film's normal, its twofold axis at about 55° to the film's normal and the normal within its acute angle"}, {"quantity": "the monoclinic phase's static permittivity normal to the film, with its long axis (when stress-free) at about 55° to the film's normal, its twofold axis at about 55° to the film's normal and the normal within its obtuse angle"}]}